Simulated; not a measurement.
{"formula": "TiOsP", "space_group": "P-62m", "property": "phonon-limited electrical resistivity", "method": {"name": "Harmonic phonons and their coupling to the electrons by linear response in PBEsol, with spin–orbit coupling, and then the Boltzmann equation, whose result our own script scales to the converged plasma energy", "program": "dft", "known_error": "In our tests on 16 heavy metals it gave 0.6 to 1.3 times the measured resistivities, and typically 0.85 times."}, "notes": ["The mesh of phonons stands for a supercell 11 Å wide. The electrons' smearing of 0.4 eV, with which the phonons were calculated, can hide a weak charge-density wave. For the sums over the Fermi surface, the phonons and their coupling were interpolated onto a much denser mesh.", "The resistivity that is given without an axis is the inverse of the conductivity's mean over directions, the mean free path is a mean too, and the plasma energy a root mean square.", "Spin fluctuations are left out, and if they are strong here they would add to the resistivity.", "In our tests on 19 superconductors, which were without spin–orbit coupling, λ in PBEsol missed the value inferred from experiment by a factor of 1.4 on average.", "It's in PBEsol since we don't run r²SCAN's linear response with spin–orbit coupling.", "The remaining notes are on the crystal's structure and ground state.", "A real form can lie above another if it is made at high pressure or temperature. DFT can also misrank two forms, as r²SCAN puts rutile above anatase, and hcp Co above bcc."], "caution": "Some of these results are doubtful; see the notes after them.", "values": {"resistivity_300K_microohm_cm": 190, "resistivity_by_axis_300K_microohm_cm": {"a": 440, "c": 86}, "resistivity_rise_300K_percent_per_K": 0.36, "resistivity_77K_microohm_cm": 33, "resistivity_of_8nm_wire_along_best_of_three_axes_300K_microohm_cm": 90, "current_weighted_mean_free_path_300K_nm": 0.96, "drude_lifetime_300K_fs": 3.6, "electronic_thermal_conductivity_by_wiedemann_franz_300K_W_per_m_K": 3.9, "plasma_energy_eV": 2.7, "plasma_energy_by_axis_eV": {"a": 1.7, "c": 4.0}, "root_mean_square_fermi_speed_1e6_m_per_s": 0.22, "states_of_both_spins_at_fermi_level_per_eV_per_atom": 0.79, "electron_phonon_coupling_lambda": 1.21, "transport_electron_phonon_coupling": 1.21, "phonon_energy_below_which_half_of_the_transport_coupling_lies_meV": 10, "phonon_energy_below_which_half_of_the_resistivity_at_77K_lies_meV": 8.6}, "structure": {"cell": {"a": 6.231, "c": 3.702}, "sites": [["Ti", "3f", 0.417, 0, 0], ["Os", "3g", 0.7473, 0, 0.5], ["P", "1a", 0, 0, 0], ["P", "2d", "1/3", "2/3", 0.5]], "relaxed_in": "r²SCAN", "starting_structure": "a calculated one from the Materials Project"}, "ground_state": {"method": "r²SCAN", "program": "dft", "energy_above_hull_meV_per_atom": 19, "magnetic_order": "none"}, "notes_on_the_results": {"notes": ["A separate calculation in r²SCAN, without spin–orbit coupling, found an imaginary harmonic phonon, of 1.9i meV. That instability is slight enough to be an error of the meshes or the functional, but it makes these values less sure.", "The values aren't for the structure given, but for the one to which it relaxes again in PBEsol without spin–orbit coupling, where its volume is 1.4% smaller.", "In μΩ cm, the resistivity is 1207 times the transport coupling, λ_tr, over the square of the plasma energy in eV, times 0.96 for how fully 300 K excites the phonons, and times 0.97 for the rest: the current favours the states that scatter least, and the bands change within kT of the Fermi level. The rise with temperature and the value at 77 K are by Ziman's formula, which at 77 K lay 10 to 80% above the full Boltzmann equation in our tests.", "The mean free path is so short that a real crystal's resistivity would begin to saturate, below the value given. The wire is a square one along c, the best of three directions at right angles, whose walls scatter every electron diffusely. Wires in other directions may differ: in our two tests on cubic metals, they gave up to 7% more in NiAl, and about twice as much in ReO₃.", "The mean free path isn't scaled to the converged plasma energy, and its convergence with the mesh for the Fermi surface wasn't checked. With an eighth of the points on the mesh for the Fermi surface, the resistivity comes out within 1%, and the wire's differs by 1%. The full mesh's density of states is within 3% of the converged one. The phonons' own mesh wasn't refined. At q = (0, 0, 0.5) and q = (0.5, 0, 0.5) in the reciprocal axes of the cell that is given, where a distortion would double the primitive cell, the phonons are merely interpolated, so an instability there could be missed.", "The remaining notes are on the crystal's structure and ground state.", "The crystal lies 19 meV per atom above another structure of this formula, one built by analogy with a form of TiFeP, in space group Pnma."]}, "run_times": {"this_property": ["PBEsol single point, 2 runs (9 atoms): 5 s (96 k-points) and 14 s (896 k-points) on 4 vCPUs (Intel Xeon).", "PBEsol relaxation (9 atoms, 360 k-points, 7 steps): 20 s on 4 vCPUs (Intel Xeon).", "PBEsol+SOC DFPT electron–phonon coupling with its ground state, Boltzmann resistivity and Eliashberg equations (9 atoms, 324 k-points, 12-point q-mesh, 6,144-point fine k- and q-mesh): 49 min on 60 vCPUs (Intel Xeon).", "Together these used 49 vCPU-hours."]}}